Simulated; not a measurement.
{"formula": "Sc0.5Sr0.5Ge", "space_group": "Cmcm", "property": "random alloy", "of": {"alloy": "Sc1-xSrxGe", "x": 0.5}, "method": {"name": "r²SCAN on a special quasirandom cell of 60 atoms, at 0 K and without the entropy of mixing", "program": "The DFT code, and icet 4.0 for the arrangement", "known_error": "We have no test on such alloys, and in our tests on eight alloys of two metals, the mixing energy missed the measured or fitted one by 17 meV per atom on average, and by 48 in Cu–Au."}, "notes": ["Neither end member was found to have moments, and the cell was calculated without spin."], "values": {"mixing_energy_meV_per_atom": 146.4, "interaction_parameter_eV_per_shared_site": 1.171, "formation_energy_eV_per_atom": -0.662, "density_g_per_cm3": 4.87, "volume_Å3_per_atom": 23.69, "volume_above_vegards_law_percent": 0.4}, "structure": {"cell": {"a": 4.382, "b": 10.886, "c": 3.974}, "sites": [[{"Sc": 0.5, "Sr": 0.5}, "4c", 0, 0.1359, 0.25], ["Ge", "4c", 0, 0.4194, 0.25]], "relaxed_in": "r²SCAN", "starting_structure": "one between the relaxed ScGe and SrGe, both begun in the structure of ScGe, which is a calculated one from the Materials Project"}, "ground_state": {"method": "r²SCAN", "program": "dft", "energy_above_hull_meV_per_atom": 146}, "notes_on_the_results": {"notes": ["The mixing energy takes the end members on the cell's own k-points, and would be 146.7 meV per atom with them on their usual meshes. In our tests on small cells of metals, the k-points left errors of up to 4 meV per atom in the mixing energy.", "The structure is the supercell's average, in ScGe's symmetry, and the atoms lie up to 0.59 Å from its sites. A learned potential took the relaxation's first steps, and DFT finished it.", "The formation energy is relative to fcc Sr (ferromagnetic in r²SCAN, unlike the real metal; the moments lower that metal by about 8 meV per Sr atom), hcp Sc (ferromagnetic in r²SCAN, unlike the real metal; the moments lower that metal by about 40 meV per Sc atom) and diamond Ge."]}, "run_times": {"this_property": ["r²SCAN single point, 8 runs (4 atoms): from 4 s (400 k-points, light settings) to 10 s (400 k-points, spin-polarised, light settings) on 4 vCPUs, summing to 63 s.", "r²SCAN single point, 3 runs: from 13 s (4 atoms, 1,200 k-points) to 4.7 min (60 atoms, 80 k-points) on 16 vCPUs, summing to 5.2 min.", "r²SCAN relaxation, 4 runs (4 atoms): from 6 s (480 k-points, 5 steps) to 13 s (336 k-points, 5 steps) on 4 vCPUs (AMD EPYC), summing to 38 s.", "r²SCAN relaxation, 3 runs: from 9 s (4 atoms, 2,880 k-points, 5 steps) to 4.3 min (60 atoms, 36 k-points, 6 steps) on 16 vCPUs (AMD EPYC), summing to 4.8 min.", "r²SCAN single point with band energies, 4 runs (4 atoms): from 8 s (384 k-points, bands at 25 k-points) to 25 s (576 k-points, bands at 462 k-points) on 4 vCPUs, summing to 62 s.", "r²SCAN single point with band energies (4 atoms, 384 k-points, bands at 1,075 k-points): 12 s on 16 vCPUs (AMD EPYC).", "The learned potential PET-MAD, first guess at the structure, which DFT may not use (4 atoms): 12 s on 4 vCPUs (AMD EPYC).", "The learned potential PET-MAD, relaxations of the shaken end members, with the choice of their supercell (60 atoms): 23 s on 4 vCPUs (Intel Xeon).", "icet and the learned potential PET-MAD, search for a special quasirandom structure, and its relaxation to start DFT from (60 atoms): 37 s on 4 vCPUs (Intel Xeon).", "Together these used 3.0 vCPU-hours.", "Its runs, timed or not, include those on its pure end members."]}}